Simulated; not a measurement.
{"title": "Surface group's replacement, on Si(100)-(2×1), with one NH₂ and one H on each dimer, and every NH₂ on the same side of the row: HCOOH replaces a surface NH₂ with O₂CH, releasing NH₃", "sort": "surface group's replacement", "process": "Steps of this sort occur in a surface's treatment before or during atomic layer deposition. These molecules and this surface are one of many combinations that were calculated for comparison, and need not be a working process.", "equation": "NH₂* + HCOOH → O₂CH* + NH₃", "notation": "A star marks what is bound to the surface.", "surface": "Si(100)-(2×1), with one NH₂ and one H on each dimer, and every NH₂ on the same side of the row", "molecules": ["HCOOH, formic acid", "NH₃, ammonia"], "series": [{"series": "on several surfaces: HCOOH replaces a surface NH₂ with O₂CH, releasing NH₃", "what_changes": "the surface", "here": "Si(100)-(2×1), with one NH₂ and one H on each dimer, and every NH₂ on the same side of the row"}, {"series": "on Si(100)-(2×1), with one NH₂ and one H on each dimer, and every NH₂ on the same side of the row: HY replaces a surface NH₂ with Y, releasing NH₃", "what_changes": "the molecule HY", "here": "HCOOH"}], "method": {"slab": "The slab was cut from the bulk crystal, with 7 atomic layers and an H-capped back. The lowest 2 layers and their H are held. The top's arrangement is the lowest in DFT of several that annealing with the learned potential PET-MAD-S proposed. The cell has r²SCAN+rVV10's own lattice constants. For this record DFT relaxed all but the 32 held atoms of the slab's 88 (Si₅₆N₄H₂₈), in a periodic cell of 10.87 by 10.87 Å at 90° (1.18 nm²) that is 27.5 Å high. Any DFT that went into making the slab beforehand, as for its lattice constants, was done in our DFT code, another plane-wave PAW code.", "dft": "Plane-wave PAW DFT in VASP 6.6.1, with a cutoff of 500 eV, a 2×2 mesh of k-points shifted from Γ by 0.5 and 0.5 of a step, Gaussian smearing of 0.01 eV and a dipole correction. Each gas is one molecule in a box, at the same cutoff. The PAW datasets are VASP's C_GW_new, H_GW, N_GW_new, O_GW_new and Si, whose projectors are applied in real space on slabs. Structures were converged on r²SCAN+rVV10's own forces, to 0.03 eV/Å unless a doubt says otherwise, by our optimiser, in which a learned potential only chooses the next point. Each energy is then a single point from a fresh start, with its total moment held at a whole number. Where a closed shell on a slab had orbitals that polarise easily, or a narrow gap, a start with opposed moments was tried too, and a triplet if that won, if the gap was narrow or, in r²SCAN+rVV10, if one atom had filled and empty levels close together. A molecule with a small gap was tried at other total moments. Other methods began from r²SCAN+rVV10's moments, and on a slab kept an open shell's total. The lowest state is given, and that search can miss a lower one. The values in HSE06-D3(BJ), rev-vdW-DF2 and RPBE are such single points on r²SCAN+rVV10's structures, and not those methods' own minima or saddles. RPBE has no dispersion term, so can put a state that dispersion binds, as it does a large adsorbed molecule, far too high. Short launches in RPBE start each run, seed its spins, and print the charges of r²SCAN+rVV10's orbitals, which they then hold still. Their energies and forces, of which VASP can warn, aren't used.", "search": "Paths were searched with the potential PET-MAD (PET-MAD-S 1.6, learned from r²SCAN without spin), with D3(BJ) added. From 2 choices of reacting atoms it relaxed 194 poses with the bonds half made, tried to climb from 6 of them to saddles, and drove the bonds from 20 other starts, and found 11 paths, repeats included. The choices were of these sorts: in place of an NH₂ bonded to one Si, with the molecule's hydrogen going straight to the NH₂; in place of an NH₂ bonded to one Si, with the acid's other oxygen binding. A second learned potential made 120 further searches for saddles and relaxed 200 poses of the adsorbed gas. 3 of the lowest paths were then tried in DFT. The record gives one that runs downhill from the gas if there is one, and otherwise the lowest, preferring those without side reactions. Each saddle has a negative curvature in DFT, and was followed down on both sides. A lower path, or another reaction altogether, may exist. Any barrier between the gas and the path's start wasn't searched for in DFT.", "zero_point_terms": "They are harmonic, from the vibrations of 13 atoms at and around the reacting bonds, with all the others held. Each is for r²SCAN+rVV10's own states, and needn't suit a method whose value is between others. DFT's are from central differences of 0.03 Å, which soften the turning of an X–H, so that a free H₂'s or HF's reads up to about 200i cm⁻¹. "}, "known_errors": ["This sort of step hasn't been checked against measurements. Where 17 of our saddles' energies from the gas were set against experiments, mostly for small molecules on silicon and metals, r²SCAN+rVV10 was off by 0.38 eV on average (70% of their mean size), and too low in 16. On the same structures the error was 0.30 eV (55%) in rev-vdW-DF2, 0.28 eV (51%) in RPBE. These checks, and any counts of repeated searches, are from calculations in our DFT code, another code. On our DFT code's structures for 81 cases, VASP's barriers and energies differed from that code's by a mean 0.016 eV in r²SCAN+rVV10 (1.4% of their mean size), by 0.009 eV or less in HSE06-D3(BJ) and RPBE (under 1%), and by 0.031 eV in rev-vdW-DF2 (3%). In the 38 quickest of 64 cases that were repeated whole, r²SCAN+rVV10's values differed by a median 0.013 eV (1%). But three of those searches ended with another path or site, and had values up to fourfold, or 1.5 eV, apart.", "In 97 random steps of this kind, searched with one potential, a second search with twice the tries found a path more than 0.1 eV lower, or one with no barrier, in 16, where barriers averaged 0.9 eV. Three slower ones hadn't ended, and neither search can find a mechanism that wasn't among its routes.", "In our DFT code, a finer k-mesh moved barriers and reaction energies by under 0.01 eV on average (under 1%), and by 0.17 eV at most.", "Energies are electronic ones, extrapolated to no smearing, with no zero-point, thermal or entropy terms and no spin–orbit coupling. They hold for this slab and coverage, and the slab's size wasn't varied for this case."], "doubts": ["Some of these results are doubtful; see the notes after them."], "reacting_bonds": {"site_and_mechanism": "in place of an NH₂ bonded to one Si, with the acid's other oxygen binding", "bonds_to_form": ["H92–N86", "Si56–O91"], "bonds_to_break": ["O89–H92"], "bonds_free_to_break_or_stay": ["Si56–N86"]}, "outcome": "Two saddles were found on the path. The path's largest rise is from the path's end to the products apart.", "values": [{"quantity": "barrier, for a part of the step", "definition": "The energy of saddle 1 less that of the path's start. It's the path's largest rise from a minimum to a later saddle.", "eV": {"r²SCAN+rVV10": 0.25, "HSE06-D3(BJ)": 0.33, "rev-vdW-DF2": 0.22, "RPBE": 0.55}, "agreement": "The slab's 3 methods with dispersion span 0.11 eV, or 44% of r²SCAN+rVV10's value.", "zero_point_term_to_add_eV": {"r²SCAN+rVV10": 0.04}}, {"quantity": "saddle's energy from the gas, for a part of the step", "definition": "The energy of saddle 1 less that of the reactants apart. It's negative where the saddle lies below the gas's level.", "eV": {"r²SCAN+rVV10": -0.45, "HSE06-D3(BJ)": -0.35, "rev-vdW-DF2": -0.45, "RPBE": 0.31}, "agreement": "The slab's 3 methods with dispersion agree on the sign, and span 0.10 eV, or 22% of r²SCAN+rVV10's value. RPBE, without dispersion, has the opposite sign to r²SCAN+rVV10.", "zero_point_term_to_add_eV": {"r²SCAN+rVV10": 0.09}}, {"quantity": "reverse barrier, for a part of the step", "definition": "The energy of saddle 1 less that of the path's end. It's the largest such rise on the way back from the path's end.", "eV": {"r²SCAN+rVV10": 0.4, "HSE06-D3(BJ)": 0.42, "rev-vdW-DF2": 0.35, "RPBE": 0.34}, "agreement": "The slab's 3 methods with dispersion span 0.07 eV, or 18% of r²SCAN+rVV10's value.", "zero_point_term_to_add_eV": {"r²SCAN+rVV10": 0.05}}, {"quantity": "largest rise", "definition": "Each method's own largest rise from one state to a later one, between the reactants and the products, among the states that it calculated. In r²SCAN+rVV10 it's from the path's end to the products apart.", "eV": {"r²SCAN+rVV10": 0.33, "HSE06-D3(BJ)": 0.33, "rev-vdW-DF2": 0.31, "RPBE": 0.55}, "agreement": "The slab's 3 methods with dispersion span 0.02 eV, or 6% of r²SCAN+rVV10's value.", "zero_point_term_to_add_eV": {"r²SCAN+rVV10": -0.07}}, {"quantity": "adsorption energy", "definition": "The energy of the path's start less that of the reactants apart. It's negative where the gas binds, before it reacts. Only places near the reacting sites were searched.", "eV": {"r²SCAN+rVV10": -0.7, "HSE06-D3(BJ)": -0.68, "rev-vdW-DF2": -0.68, "RPBE": -0.23}, "agreement": "The slab's 3 methods with dispersion agree on the sign, and span 0.02 eV, or 3% of r²SCAN+rVV10's value. RPBE, without dispersion, has the same sign as r²SCAN+rVV10.", "zero_point_term_to_add_eV": {"r²SCAN+rVV10": 0.04}}, {"quantity": "reaction energy", "definition": "The energy of the products apart less that of the reactants apart. It's negative where the step releases energy. The surface after was relaxed from this path's end, and may not be in its lowest form.", "eV": {"r²SCAN+rVV10": -0.52, "HSE06-D3(BJ)": -0.46, "rev-vdW-DF2": -0.49, "RPBE": -0.27}, "agreement": "The slab's 3 methods with dispersion agree on the sign, and span 0.06 eV, or 12% of r²SCAN+rVV10's value. RPBE, without dispersion, has the same sign as r²SCAN+rVV10.", "zero_point_term_to_add_eV": {"r²SCAN+rVV10": -0.03}}, {"quantity": "reaction energy before anything leaves", "definition": "The energy of the path's end less that of the reactants apart.", "eV": {"r²SCAN+rVV10": -0.84, "HSE06-D3(BJ)": -0.76, "rev-vdW-DF2": -0.8, "RPBE": -0.02}, "agreement": "The slab's 3 methods with dispersion agree on the sign, and span 0.08 eV, or 10% of r²SCAN+rVV10's value.", "zero_point_term_to_add_eV": {"r²SCAN+rVV10": 0.04}}, {"quantity": "desorption energy of what leaves", "definition": "The energy of the products apart less that of the path's end. It includes the surface's relaxation afterwards, and no barrier to it was searched for.", "eV": {"r²SCAN+rVV10": 0.33, "HSE06-D3(BJ)": 0.31, "rev-vdW-DF2": 0.31, "RPBE": -0.24}, "agreement": "The slab's 3 methods with dispersion agree on the sign, and span 0.02 eV, or 6% of r²SCAN+rVV10's value. RPBE, without dispersion, has the opposite sign to r²SCAN+rVV10.", "zero_point_term_to_add_eV": {"r²SCAN+rVV10": -0.07}}], "notes": ["Where two minima follow each other on the path, the saddle between them wasn't located. They can differ in conformation or in bonding.", "A separate search over sites and conformers found no product of this equation alone that lies more than 0.05 eV below this path's.", "The first search's path had its top at -0.45 eV from the reactants apart in r²SCAN+rVV10, and a saddle at which none of the step's bonds was clearly changing. So the search was repeated from another seed. That gave no path, so this record gives the first.", "No rate is given, since the barrier or the vibrations that were calculated don't support one.", "HSE06-D3(BJ)'s exact exchange is on VASP's coarser grid (PRECFOCK = Fast). "], "states": {"about": "All of these are r²SCAN+rVV10's, unless a key names another method. An atom's number is its place in the cell, and a bonded neighbour is any atom within about 1.3 times the sum of the covalent radii, which at a saddle can be a mere contact. Energies count from the surface before the step, with any arriving gas far away. An imaginary wavenumber is from DFT's curvature along a direction that the optimiser's model gave, so its size is roughly a lower limit. Stiff vibrations are the harmonic ones above 1300 cm⁻¹, of the atoms around the reacting bonds alone. A slab's gap and edges are those of the whole thin slab at its k-points, surface states and underside included, so they aren't the material's own. Those points omit Γ, so they can overstate even the slab's gap, and serve only to compare states. Where a molecule has no bound empty level, its LUMO is a state of its box. The dipole is the whole cell's, and is positive where its positive end is on top. Bader's charges are left out where their basins were doubtful, and on a slab with covalent bonds between like atoms, where their signs can mislead. Hirshfeld's are on another scale, and are usually several times smaller. ", "in_order": [{"state": "the surface before the step", "is": "a minimum", "lengths_Å": {"Si56–N86": 1.74}, "stiff_vibrations_per_cm": [1567, 2124, 3480, 3567], "bonded_neighbours_Å": {"Si56": "N86 1.74, Si48 2.36, Si47 2.37, Si51 2.42", "N86": "H88 1.01, H87 1.01, Si56 1.74"}, "hirshfeld_charges_e": {"Si56": 0.15, "N86": -0.3}, "gap_eV": {"r²SCAN+rVV10": 1.52, "HSE06-D3(BJ)": 1.96}, "band_edges_from_the_vacuum_eV": {"r²SCAN+rVV10": {"highest_filled": -4.54, "lowest_empty": -3.02}, "HSE06-D3(BJ)": {"highest_filled": -4.84, "lowest_empty": -2.87}}, "dipole_e_Å": 0.43}, {"state": "the arriving gas", "is": "a molecule of CH₂O₂", "lengths_Å": {"O89–H92": 0.97}, "stiff_vibrations_per_cm": [1392, 1813, 3029, 3675], "bonded_neighbours_Å": {"O89": "H92 0.97, C90 1.34", "O91": "C90 1.20", "H92": "O89 0.97"}, "hirshfeld_charges_e": {"O89": -0.17, "O91": -0.26, "H92": 0.18}, "homo_lumo_gap_eV": {"r²SCAN+rVV10": 6.05, "HSE06-D3(BJ)": 7.46}}, {"state": "the path's start", "is": "a minimum", "energy_eV": -0.7, "lengths_Å": {"H92–N86": 1.63, "Si56–O91": 3.95, "O89–H92": 1.04, "Si56–N86": 1.78}, "bonded_neighbours_Å": {"Si56": "N86 1.78, Si47 2.36, Si48 2.37, Si51 2.42", "N86": "H88 1.02, H87 1.02, Si56 1.78", "O89": "H92 1.04, C90 1.31", "O91": "C90 1.22", "H92": "O89 1.04"}, "hirshfeld_charges_e": {"Si56": 0.15, "N86": -0.25, "O89": -0.19, "O91": -0.24, "H92": 0.1}, "gap_eV": {"r²SCAN+rVV10": 1.53, "HSE06-D3(BJ)": 1.97}, "dipole_e_Å": 0.34}, {"state": "intermediate 1", "is": "a minimum", "energy_eV": -0.59, "lengths_Å": {"H92–N86": 1.12, "Si56–O91": 2.84, "O89–H92": 1.47, "Si56–N86": 1.86}}, {"state": "saddle 1", "is": "a saddle", "energy_eV": -0.45, "lengths_Å": {"H92–N86": 1.02, "Si56–O91": 1.9, "O89–H92": 2.13, "Si56–N86": 1.95}, "angles_deg": {"O89–H92–N86": 118, "Si56–N86–H92": 113, "N86–Si56–O91": 85}, "bonded_neighbours_Å": {"Si56": "O91 1.90, N86 1.95, Si48 2.38, Si51 2.44, Si47 2.48", "N86": "H92 1.02, H88 1.02, H87 1.05, Si56 1.95", "O89": "C90 1.22", "O91": "C90 1.31, Si56 1.90", "H92": "N86 1.02"}, "hirshfeld_charges_e": {"Si56": 0.18, "N86": -0.15, "O89": -0.27, "O91": -0.2, "H92": 0.12}, "gap_eV": {"r²SCAN+rVV10": 1.48, "HSE06-D3(BJ)": 1.91}, "dipole_e_Å": 0.39}, {"state": "intermediate 2", "is": "a minimum", "energy_eV": -0.62, "lengths_Å": {"H92–N86": 1.02, "Si56–O91": 1.83, "O89–H92": 3.43, "Si56–N86": 2.09}}, {"state": "saddle 2", "is": "a saddle", "energy_eV": -0.54, "lengths_Å": {"H92–N86": 1.02, "Si56–O91": 1.78, "O89–H92": 3.41, "Si56–N86": 2.54}, "angles_deg": {"O89–H92–N86": 64, "Si56–N86–H92": 117, "N86–Si56–O91": 73}, "bonded_neighbours_Å": {"Si56": "O91 1.78, Si48 2.36, Si47 2.38, Si51 2.44", "N86": "H92 1.02, H88 1.02, H87 1.02", "O89": "C90 1.21", "O91": "C90 1.31, Si56 1.78", "H92": "N86 1.02"}, "hirshfeld_charges_e": {"Si56": 0.17, "N86": -0.22, "O89": -0.22, "O91": -0.18, "H92": 0.11}, "gap_eV": {"r²SCAN+rVV10": 1.58, "HSE06-D3(BJ)": 2.03}, "dipole_e_Å": 0.52}, {"state": "the path's end", "is": "a minimum", "energy_eV": -0.84, "lengths_Å": {"H92–N86": 1.01, "Si56–O91": 1.75, "O89–H92": 3.22, "Si56–N86": 3.77}, "bonded_neighbours_Å": {"Si56": "O91 1.75, Si48 2.35, Si47 2.36, Si51 2.40", "N86": "H92 1.01, H88 1.01, H87 1.02", "O89": "C90 1.21", "O91": "C90 1.33, Si56 1.75", "H92": "N86 1.01"}, "hirshfeld_charges_e": {"Si56": 0.15, "N86": -0.27, "O89": -0.21, "O91": -0.18, "H92": 0.08}, "gap_eV": {"r²SCAN+rVV10": 1.58, "HSE06-D3(BJ)": 2.02}, "dipole_e_Å": 0.54}, {"state": "the surface after the step", "is": "a minimum", "lengths_Å": {"Si56–O91": 1.74}, "stiff_vibrations_per_cm": [1380, 1728, 2138, 3010], "bonded_neighbours_Å": {"Si56": "O91 1.74, Si48 2.34, Si47 2.36, Si51 2.41", "O89": "C90 1.21", "O91": "C90 1.32, Si56 1.74"}, "hirshfeld_charges_e": {"Si56": 0.15, "O89": -0.21, "O91": -0.19}, "gap_eV": {"r²SCAN+rVV10": 1.57, "HSE06-D3(BJ)": 2.01}, "band_edges_from_the_vacuum_eV": {"r²SCAN+rVV10": {"highest_filled": -4.61, "lowest_empty": -3.04}, "HSE06-D3(BJ)": {"highest_filled": -4.9, "lowest_empty": -2.89}}, "dipole_e_Å": 0.41}, {"state": "the leaving gas", "is": "a molecule of NH₃", "lengths_Å": {"H92–N86": 1.01}, "stiff_vibrations_per_cm": [1662, 1665, 3448, 3569, 3574], "bonded_neighbours_Å": {"N86": "H88 1.01, H92 1.01, H87 1.01", "H92": "N86 1.01"}, "hirshfeld_charges_e": {"N86": -0.3, "H92": 0.1}, "homo_lumo_gap_eV": {"r²SCAN+rVV10": 6.21, "HSE06-D3(BJ)": 6.75}}]}, "structures": {"about": "Positions in Å of the reacting groups and the atoms that hold them, with the vacuum along +z. The slab is periodic in its plane, so two bonded atoms may be printed a cell apart. The minima and saddles are r²SCAN+rVV10's.", "the path's start": "Si47 -1.27 1.27 13.65; Si48 1.45 4.02 13.79; Si51 2.21 0.50 14.93; Si56 0.48 2.19 14.94; N86 -0.10 2.49 16.60; H87 -0.95 1.95 16.78; H88 -0.29 3.47 16.80; O89 1.34 1.50 18.60; C90 2.55 2.00 18.66; O91 3.02 2.82 17.90; H92 0.83 1.92 17.80; H93 3.12 1.57 19.49", "saddle 1": "Si47 -1.17 1.32 13.69; Si48 1.42 4.02 13.78; Si51 2.19 0.45 14.94; Si56 0.58 2.27 15.16; N86 -0.87 2.61 16.42; H87 -1.43 1.73 16.55; H88 -1.50 3.32 16.04; O89 0.90 1.65 18.31; C90 1.77 2.32 17.79; O91 1.73 2.83 16.58; H92 -0.55 2.88 17.35; H93 2.70 2.59 18.32", "saddle 2": "Si47 -1.25 1.25 13.76; Si48 1.43 4.00 13.76; Si51 2.23 0.48 14.88; Si56 0.52 2.22 15.02; N86 -1.56 3.15 16.13; H87 -1.99 2.34 16.56; H88 -2.25 3.54 15.49; O89 -0.09 0.78 17.50; C90 0.62 1.74 17.65; O91 0.96 2.59 16.70; H92 -1.42 3.85 16.85; H93 1.07 2.01 18.62", "the path's end": "Si47 -1.31 1.27 13.80; Si48 1.45 4.02 13.71; Si51 2.26 0.46 14.89; Si56 0.59 2.18 14.88; N86 -2.81 2.86 16.37; H87 -2.86 1.87 16.62; H88 -3.54 3.35 16.88; O89 -0.12 0.66 17.32; C90 0.10 1.83 17.49; O91 0.38 2.71 16.53; H92 -1.92 3.24 16.66; H93 0.08 2.31 18.48"}, "notes_on_the_results": {"doubts": ["O89–H92 parted between the path's start and intermediate 1, where no saddle was located, so the saddles given are those of other parts of the step.", "At saddle 1 none of the step's own bonds is clearly forming or breaking: each is either well beyond a bond's length or little changed by the unstable mode, in which O89 moves most. So it's either a very loose saddle or that of another motion on the way, such as a group's turning. Values that rest on it are this path's, and a better path may lie lower."]}, "run_times": ["search for the step's paths with the learned potential PET-MAD and D3(BJ), 2 runs (93 atoms): 2,291 to 2,937 s each on 16 vCPUs (AMD EPYC, Intel Xeon).", "first guesses at the step's saddles with the learned potential PET-MAD and D3(BJ), 2 runs (93 atoms): 176 to 292 s each on 16 vCPUs (AMD EPYC, Intel Xeon).", "searches for saddles and their ends with a learned potential, and not DFT, 6 runs (93 atoms): 5 to 445 s each on one shared H100.", "relaxations with a learned potential, and not DFT, 3 runs (89 to 93 atoms): 37 to 44 s each on one shared H100.", "checks of the proposed structures with the learned potential PET-MAD and D3(BJ), 3 runs (93 atoms): 38 to 127 s each on 8 vCPUs (AMD EPYC, Intel Xeon).", "search for the lowest product with the learned potential PET-MAD and D3(BJ) (93 atoms): 379 s on 16 vCPUs (AMD EPYC).", "single points of a molecule or a capped cluster in HSE06-D3(BJ), ωB97M-V, r²SCAN+rVV10, in a triple-zeta basis, in PySCF, 2 runs (5 to 16 atoms): 17 to 78 s each on 8 vCPUs (AMD EPYC, Intel Xeon).", "CCSD(T) of a molecule or a capped cluster in a triple-zeta basis, with MP2 in a quadruple-zeta one, in PySCF, 2 runs (5 to 16 atoms): 16 to 105 s each on 8 vCPUs (Intel Xeon)."]}